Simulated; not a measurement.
{"formula": "SiO2", "space_group": "P3_221", "property": "point defect", "of": {"defect": "Ce on Si's site"}, "method": {"name": "r²SCAN supercell at one k-point, searched from several starting structures in PBEsol, corrected for its size, and set against HSE06's band edges", "program": "VASP 6.6.1, with our DFT code for the band edges and the permittivity, and pydefect 0.10.1 for the correction", "known_error": "Levels of a 4f shell weren't checked against measurement, but in r²SCAN Eu's lay 1.1 and 2.9 eV nearer the valence band, in two crystals, than an empirical model of spectra puts them; formation energies were 0.5 eV off for Schottky and Frenkel pairs, nearly all in halides, and a like calculation of neutral oxygen vacancies was 0.8 eV off."}, "notes": ["Charges from +2 to −4 were calculated, in a supercell of 72 atoms whose images lie 9.8 Å apart. There, at one mean-value k-point, away from Γ, VASP relaxed 36 defect structures with PBEsol, and then, with r²SCAN, the best at each charge that the defect held. A relaxation stops, often at its first step in the second functional, once it is predicted to gain under 4 meV more in the first or 8 meV in the second, and that gain is counted. One that runs out of steps may have up to 50 meV left. The size correction (after Kumagai and Oba) uses a static permittivity of 4.4 to 4.6 by axis.", "An electron that might trap itself beside it wasn't sought. Only the nearest neighbours are listed, so longer bonds may be left out.", "The remaining notes are on the crystal's structure and ground state.", "The gap in r²SCAN is typically 20 to 30% too narrow, by our tests."], "caution": "Some of these results are doubtful; see the notes after them.", "structure": {"cell": {"a": 4.923, "c": 5.418}, "sites": [["Si", "3a", 0.4693, 0, "2/3"], ["O", "6c", 0.1448, 0.7315, 0.5483]], "relaxed_in": "r²SCAN", "starting_structure": "a measured one from the Crystallography Open Database"}, "values": {"stable_charges": null, "transition_levels": null, "formation_energy_with_fermi_level_at_valence_band_top_eV": null, "formation_energy_with_fermi_level_in_mid_gap_eV": null}, "ground_state": {"method": "r²SCAN", "program": "our DFT code", "energy_above_hull_meV_per_atom": 0, "magnetic_order": "none"}, "notes_on_the_results": {"notes": ["The band edges are HSE06's, by our DFT code, 7.8 eV apart. Aligned by the mean electrostatic potential, HSE06's valence-band top lies 0.88 eV below r²SCAN's, and its conduction-band bottom 0.30 eV above r²SCAN's, whose gap is 6.60 eV with the supercell's settings. Unless it is said below, a deep level stays put while those edges move, so its depth changes by that edge's shift.", "The defect's levels aren't settled, since at a charge of +2 and −4 the whole cell rearranged. Started from the same rearrangement, the perfect supercell gains nothing that matters in PBEsol, so the rearrangement is the defect's own, and reaches too far for this cell.", "The study goes on without counting those runs of the defect, so none of the numbers below is settled. That leaves no calculated state at a charge of +2, though one there may be stable. It may lie far lower, so any formation energy below may be far too high, and any charge beyond those that were calculated is a guess. As the Fermi level rises through the gap, the defect's charge goes from +1 to 0, then −1. (+1/0) lies 0.98 eV above the valence-band top and 6.80 eV below the conduction-band bottom. (0/−1) lies 5.22 eV above the valence-band top and 2.55 eV below the conduction-band bottom.", "At a charge of 0, it has 4 O at 2.06 to 2.11 Å, where Si had 4 O at 1.61 Å, and lies 0.4 Å off the site. At a charge of −1, with one unpaired electron and 98% of the atoms' spin on one Ce, it has 4 O at 2.17 to 2.21 Å, where Si had 4 O at 1.61 Å, and lies 0.4 Å off the site, and 2 O atoms have moved 0.8 Å away from the defect's site. At a charge of +1, with one unpaired electron and 79% of the atoms' spin on one O, it has 3 O at 2.01 to 2.12 Å, where Si had 4 O at 1.61 Å (of which 1 O is now 2.65 Å away), and lies 1.3 Å off the site, and 2 O atoms have moved 0.7 to 1.0 Å away from the defect's site.", "Formation energy, not settled: 2.89 eV with the Fermi level in mid-gap (1.91 eV at the valence-band top and 0.34 eV at the conduction-band bottom), under the conditions of growth that favour the defect most, with chemical potentials, counted from the elements at 0 K, of −8.95 eV for Ce and −6.86 eV for Si, in equilibrium with solid CeO₂ from the Materials Project.", "At a charge of −1 the defect can capture a hole from the valence-band top, which frees 5.22 eV. Its luminescence isn't settled, since its levels aren't, so these numbers are only for information. The atoms then move, by 2.3 amu^½ Å in mass-weighted distance, and give 1.06 eV to phonons, so the emission peaks at 4.16 eV. Of that relaxation, 0.37 eV is the correction for the cell's size, mostly for the ions' polarisation beyond it. The motion and its forces are only those within the cell. By the forces that set off that motion, the phonons' mean energy is 91 meV, and so the Huang–Rhys factor is 12. That makes the band 0.73 eV wide at half its height in the cold, and 0.76 eV at 300 K. The two states' parabolas cross 4.1 eV up, which is the classical barrier to capture without light. Any error in HSE06's gap passes into these energies.", "At a charge of +2 and −4 at least one starting structure didn't settle, or rearranged the whole cell, and is left out. Where Ce has a partly filled d or f shell, its levels are less sure, since r²SCAN misplaces such a shell. Spin–orbit coupling is left out, though it is strong in the f shell of Ce.", "These further numbers aren't settled. States at a charge of +2 and −4 aren't counted, since the whole cell rearranged. If they are counted, then by r²SCAN's own states, at +2, +1, 0, −1, −2, −3 and −4, (+2/+1) lies 0.12 eV above the valence-band top, and the uncounted state at a charge of −4 misses being stable by 2.28 eV.", "No functional gave this defect settled charges or levels, so there are none to compare."]}, "run_times": {"this_property": ["Our DFT code, r²SCAN single point (9 atoms, 5×5×5 k-mesh): 3 s on 4 vCPUs (AMD EPYC).", "Our DFT code, HSE06 single point with band energies (9 atoms, 4×4×4 k-mesh, bands at 3 k-points): 11 s on 16 vCPUs (AMD EPYC).", "Our DFT code, r²SCAN single point with band energies (9 atoms, 180 k-points, bands at 4 k-points): 4 s on 4 vCPUs (AMD EPYC).", "Our DFT code, r²SCAN DFPT Γ-point phonons, permittivity and Born charges with their ground state (9 atoms, 5×5×5 k-mesh, further k-points of its own for the field's response): 11 s on 16 vCPUs (AMD EPYC).", "pydefect, finite-size charge corrections, 40 runs: 1 to 3 s each on 4 vCPUs (AMD EPYC), summing to 93 s.", "Its runs, timed or not, include those on the perfect crystal, and any on an element, but not those behind its hull of competing phases."]}}